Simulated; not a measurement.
{"material": "amorphous SiO₂/largely crystalline HfO₂ with an oxide layer of 50% Eu and 50% La", "family": "dipole layers between amorphous silica and largely crystalline hafnia", "design": {"dopant": "La", "codopant": "Eu", "share": 50}, "added_cations_1e14_per_cm2": {"Eu": 3.63, "La": 3.63}, "method": "Learned potentials made this structure. NEP89 quenched the two films, and PET-MAD relaxed them, and then, with every mass set to 25 u, melted the middle of the stack at 5000 K, held it at 3200 K for 4.5 ps, cooled it to 1400 K in 9 ps and then to 100 K, and relaxed it. r²SCAN in VASP at 420 eV (PAW, Γ point, dipole correction) then relaxed it for up to 12 steps, towards 0.12 eV/Å. Atoms tagged 0 stayed where the potentials put them, and those tagged 2 moved as one body. A threshold shift is the vacuum step of a blank, which is the same stack with a layer of HfO₂, less this stack's. The learned potential is poor for open 4f shells, so it melted Y in place of Eu, and only the DFT relaxation tells the two apart. There Eu is trivalent, with its 4f electrons held in the core, so their levels are left out of the gap. Our DFT code has no PAW file of Eu, Gd or Yb with 4f in the core, so VASP calculated these cells. The undoped ones are our DFT code's.", "check_against_measurements": "This method missed its check: for six elements, differences between mean shifts were 0.32 V off, where 0.25 was allowed and predicting no change gives 0.44. That supports a large change's direction, and not its size. The other quantities are unchecked. No measured shift was compared for Eu.", "limits": "There is no silicon channel, gate metal or fixed charge, and the layer was put at the interface by hand. The potentials have no explicit long-range electrostatics. PET-MAD's energies favour large dipoles more than r²SCAN's do, so it probably exaggerates differences between layers. The slab's free faces can set its gap. The melt's height is fixed by an assumed volume for each oxide, which the added thickness mostly repeats.", "note": "This is one small glass. Its step scatters from glass to glass by 0.6 to 1.2 V, depending on the layer, so only the mean of many is a prediction. A state's shares are of its weight inside VASP's PAW spheres, and another division would give other shares.", "zero_of_the_shifts": "The blank only adds HfO₂ to HfO₂, which should shift nothing, yet its vacuum step lies 0.26 ± 0.05 V from that of the stack with no layer, for an unknown cause. So the zero of these shifts is unsure by about that much, and those from the blank were mostly more negative than the measured ones.", "threshold_shift_of_all_cells_V": {"mean": -0.536, "standard_error": 0.068, "cells": 127, "mean_from_the_stack_with_no_layer": -0.275}, "r2SCAN": {"vacuum_step_hafnia_less_silica_eV": -0.523, "slab_gap_eV": 3.853, "highest_filled_state_shares": {"O": 0.94, "Si": 0.0, "Hf": 0.06, "La": 0.0, "Eu": 0.0}, "lowest_empty_state_shares": {"O": 0.02, "Si": 0.0, "Hf": 0.02, "La": 0.94, "Eu": 0.02}, "threshold_shift_V": -1.07, "largest_force_left_eV_per_angstrom": 0.077, "dopants": {"Eu": {"effective_coordination_number": 5.55, "oxygen_bond_angstrom": 2.337, "share_of_its_oxygens_on_Si": 0.41, "share_of_its_oxygens_on_Hf": 0.59}, "La": {"effective_coordination_number": 4.63, "oxygen_bond_angstrom": 2.411, "share_of_its_oxygens_on_Si": 0.44, "share_of_its_oxygens_on_Hf": 0.56}}, "Si_O_Si_bridges": 42, "oxygens_on_one_Si": 12, "O_O_bonds": 0}, "structure_from_the_learned_potentials": {"cell_angstrom": [10.5, 10.5, 29.0], "elements": "O O O Si O O Si O O Si Si Si O O Si Si O Si O Si O Si Si Si O O Si O Si O O O Si Si O O Si O O Si O O Si O O O O O O O O O O Si O Si Si O O Si O O O O O O O O Si O O O O O O O Hf Hf Hf Hf Hf Hf O Hf O Hf O O O O Hf O Hf O O O Hf O O Hf O O O O O O Hf Hf O O O O Hf Hf O O O O O O O O O O Hf O O O O O Hf Hf Hf Hf O Hf O Hf O O O O O Hf La O Eu O O Eu La Eu O O La O O O O O O Eu La O", "tags": "10010000100000111011110111110010001010000100001011110011000110000111010121122221211111121222112222112211111121212121211121222121221122221212122111111111111111111111", "positions_angstrom": [[1.039, 9.868, 12.32], [1.394, 6.51, 7.268], [8.62, 4.161, 5.011], [10.348, 5.6, 10.08], [8.257, 10.079, 8.55], [5.277, 7.773, 5.482], [3.845, 8.242, 6.05], [9.301, 0.424, 6.449], [5.017, 8.161, 10.124], [4.896, 7.31, 8.761], [1.675, 0.043, 8.636], [8.517, 4.153, 8.139], [9.757, 8.275, 7.182], [2.667, 0.768, 7.599], [7.912, 10.116, 10.181], [6.036, 1.822, 10.659], [6.379, 2.259, 12.171], [6.628, 7.547, 6.336], [4.134, 5.9, 9.259], [2.392, 0.018, 11.719], [4.472, 1.961, 10.036], [7.709, 8.575, 12.56], [4.367, 3.67, 6.053], [4.079, 7.97, 11.44], [8.866, 0.473, 11.15], [10.162, 5.537, 11.709], [10.35, 4.43, 12.918], [2.727, 7.129, 11.015], [2.022, 5.938, 5.885], [6.277, 7.185, 7.903], [7.722, 8.62, 10.929], [3.202, 4.806, 5.919], [3.911, 0.792, 6.589], [8.727, 9.536, 7.1], [6.568, 2.737, 9.372], [3.847, 7.892, 7.654], [0.156, 9.371, 13.546], [3.892, 2.138, 5.631], [4.679, 3.568, 7.643], [0.535, 7.675, 7.988], [0.061, 2.708, 6.179], [9.211, 3.319, 13.022], [7.195, 4.681, 5.681], [7.486, 8.92, 6.268], [1.434, 8.998, 8.232], [0.747, 5.16, 5.169], [10.046, 0.103, 14.403], [3.81, 9.864, 5.808], [10.438, 7.071, 9.392], [6.421, 0.28, 10.348], [4.86, 1.927, 15.988], [3.589, 9.391, 12.045], [7.202, 4.192, 7.219], [10.064, 4.243, 5.83], [10.277, 5.301, 14.316], [2.896, 5.645, 10.316], [5.148, 2.332, 8.571], [7.341, 6.294, 5.62], [0.371, 0.977, 8.435], [2.88, 4.212, 12.955], [2.207, 0.111, 10.137], [2.702, 7.331, 5.296], [9.688, 4.899, 7.282], [8.979, 2.593, 8.255], [5.714, 4.137, 5.203], [1.435, 5.071, 9.86], [2.907, 1.27, 12.518], [8.961, 4.842, 9.582], [9.943, 1.676, 7.304], [3.507, 4.655, 11.483], [5.21, 1.019, 7.584], [6.991, 9.836, 13.258], [9.974, 0.885, 23.989], [9.023, 2.0, 19.595], [1.338, 3.755, 12.794], [1.225, 3.278, 21.973], [2.978, 4.695, 22.455], [1.225, 2.032, 23.561], [8.231, 7.277, 23.564], [1.23, 8.743, 19.728], [6.477, 4.696, 22.454], [8.368, 0.059, 19.606], [7.61, 3.584, 17.657], [8.228, 3.897, 19.694], [3.236, 1.849, 19.595], [3.723, 7.849, 17.894], [6.375, 4.315, 20.306], [8.236, 8.526, 21.982], [0.102, 1.033, 17.08], [1.227, 5.806, 22.174], [9.978, 9.941, 22.467], [1.228, 8.527, 21.981], [9.15, 10.422, 16.43], [10.028, 4.566, 20.353], [9.981, 8.573, 23.944], [2.976, 8.575, 23.937], [8.226, 2.03, 23.559], [2.975, 3.328, 23.93], [2.976, 5.495, 13.959], [6.561, 5.519, 17.266], [9.976, 3.326, 23.935], [4.726, 0.557, 22.171], [10.312, 10.238, 20.337], [9.351, 8.399, 15.993], [10.479, 7.157, 19.602], [3.287, 6.811, 16.3], [4.533, 3.518, 19.686], [4.635, 0.256, 19.717], [4.728, 5.81, 22.166], [3.411, 9.832, 15.015], [6.474, 3.326, 23.925], [8.236, 6.175, 16.149], [2.974, 9.943, 22.464], [9.23, 6.99, 14.577], [2.981, 6.132, 23.983], [4.399, 9.827, 18.021], [8.228, 0.553, 22.175], [1.833, 9.143, 17.879], [4.083, 3.354, 13.655], [9.151, 9.151, 18.334], [2.976, 0.887, 23.986], [5.69, 1.883, 18.949], [1.224, 0.555, 22.176], [4.724, 3.283, 21.971], [6.476, 9.944, 22.463], [8.071, 5.853, 18.724], [6.478, 6.133, 23.982], [2.904, 4.571, 20.288], [8.232, 3.278, 21.973], [8.229, 5.806, 22.171], [9.34, 7.14, 17.85], [6.56, 1.97, 17.036], [4.725, 2.033, 23.555], [4.729, 7.279, 23.561], [9.977, 6.131, 23.987], [9.978, 4.693, 22.459], [9.324, 8.556, 13.015], [1.228, 7.278, 23.566], [6.518, 10.13, 20.325], [6.479, 8.575, 23.935], [2.894, 9.842, 20.376], [4.727, 8.532, 21.979], [6.474, 0.886, 23.984], [1.177, 5.434, 19.352], [5.867, 5.18, 13.151], [2.564, 7.065, 19.327], [3.747, 4.248, 15.846], [4.848, 4.312, 17.839], [2.042, 2.928, 15.95], [2.984, 7.724, 14.401], [0.008, 3.512, 16.489], [0.92, 2.031, 20.073], [0.328, 5.793, 17.473], [7.584, 0.404, 17.748], [2.57, 0.626, 16.715], [0.819, 8.087, 14.293], [5.574, 7.086, 17.873], [4.763, 7.231, 12.7], [7.887, 1.39, 15.473], [1.058, 3.522, 18.537], [5.846, 5.039, 15.33], [8.421, 1.298, 13.103], [4.743, 0.879, 13.769], [7.518, 7.066, 13.294]]}, "structure_after_r2SCAN": {"cell_angstrom": [10.5, 10.5, 29.0], "elements": "O O O Si O O Si O O Si Si Si O O Si Si O Si O Si O Si Si Si O O Si O Si O O O Si Si O O Si O O Si O O Si O O O O O O O O O O Si O Si Si O O Si O O O O O O O O Si O O O O O O O Hf Hf Hf Hf Hf Hf O Hf O Hf O O O O Hf O Hf O O O Hf O O Hf O O O O O O Hf Hf O O O O Hf Hf O O O O O O O O O O Hf O O O O O Hf Hf Hf Hf O Hf O Hf O O O O O Hf La O Eu O O Eu La Eu O O La O O O O O O Eu La O", "tags": "10010000100000111011110111110010001010000100001011110011000110000111010121122221211111121222112222112211111121212121211121222121221122221212122111111111111111111111", "positions_angstrom": [[1.03, 10.047, 12.322], [1.394, 6.51, 7.268], [8.62, 4.161, 5.011], [10.354, 5.617, 10.046], [8.257, 10.079, 8.55], [5.277, 7.773, 5.482], [3.845, 8.242, 6.05], [9.301, 0.424, 6.449], [4.997, 8.209, 10.086], [4.896, 7.31, 8.761], [1.675, 0.043, 8.636], [8.517, 4.153, 8.139], [9.757, 8.275, 7.182], [2.667, 0.768, 7.599], [7.902, 10.14, 10.158], [6.025, 1.847, 10.646], [6.373, 2.333, 12.138], [6.628, 7.547, 6.336], [4.153, 5.896, 9.232], [2.429, 0.075, 11.707], [4.466, 1.99, 10.027], [7.675, 8.645, 12.521], [4.367, 3.67, 6.053], [4.062, 7.976, 11.393], [8.878, 0.51, 11.083], [10.204, 5.627, 11.668], [10.374, 4.538, 12.888], [2.719, 7.13, 10.946], [2.022, 5.938, 5.885], [6.277, 7.185, 7.903], [7.711, 8.646, 10.888], [3.202, 4.806, 5.919], [3.911, 0.792, 6.589], [8.727, 9.536, 7.1], [6.578, 2.736, 9.347], [3.847, 7.892, 7.654], [0.124, 9.515, 13.515], [3.892, 2.138, 5.631], [4.679, 3.568, 7.643], [0.535, 7.675, 7.988], [0.061, 2.708, 6.179], [9.174, 3.485, 12.988], [7.195, 4.681, 5.681], [7.486, 8.92, 6.268], [1.434, 8.998, 8.232], [0.747, 5.16, 5.169], [10.046, 0.248, 14.392], [3.81, 9.864, 5.808], [10.425, 7.09, 9.38], [6.409, 0.306, 10.341], [4.803, 2.092, 15.963], [3.525, 9.356, 12.046], [7.202, 4.192, 7.219], [10.064, 4.243, 5.83], [10.297, 5.426, 14.267], [2.887, 5.639, 10.261], [5.148, 2.332, 8.571], [7.341, 6.294, 5.62], [0.371, 0.977, 8.435], [2.867, 4.253, 12.9], [2.233, 0.117, 10.122], [2.702, 7.331, 5.296], [9.688, 4.899, 7.282], [8.979, 2.593, 8.255], [5.714, 4.137, 5.203], [1.426, 5.074, 9.782], [3.036, 1.319, 12.452], [8.951, 4.852, 9.578], [9.943, 1.676, 7.304], [3.481, 4.646, 11.413], [5.21, 1.019, 7.584], [6.904, 9.893, 13.184], [9.97, 1.139, 23.795], [8.996, 2.232, 19.448], [1.318, 3.783, 12.738], [1.221, 3.532, 21.779], [2.974, 4.949, 22.26], [1.221, 2.286, 23.367], [8.227, 7.531, 23.37], [1.237, 8.968, 19.579], [6.473, 4.95, 22.26], [8.349, 0.297, 19.494], [7.637, 3.788, 17.514], [8.219, 4.127, 19.558], [3.25, 2.09, 19.363], [3.732, 8.072, 17.75], [6.375, 4.569, 20.147], [8.232, 8.78, 21.788], [0.0, 1.248, 17.019], [1.223, 6.06, 21.98], [9.974, 10.195, 22.273], [1.225, 8.781, 21.787], [9.081, 10.594, 16.373], [10.039, 4.789, 20.162], [9.977, 8.828, 23.75], [2.972, 8.829, 23.743], [8.222, 2.284, 23.365], [2.971, 3.582, 23.735], [2.878, 5.567, 13.864], [6.562, 5.723, 17.15], [9.972, 3.58, 23.74], [4.722, 0.811, 21.976], [10.301, 10.447, 20.162], [9.3, 8.583, 15.901], [10.479, 7.398, 19.449], [3.271, 6.936, 16.228], [4.539, 3.746, 19.563], [4.631, 0.495, 19.552], [4.724, 6.064, 21.972], [3.417, 9.955, 14.968], [6.47, 3.581, 23.731], [8.243, 6.336, 16.047], [2.971, 10.198, 22.269], [9.253, 7.136, 14.517], [2.977, 6.387, 23.788], [4.406, 10.037, 17.889], [8.225, 0.807, 21.981], [1.812, 9.342, 17.723], [4.106, 3.46, 13.612], [9.08, 9.373, 18.21], [2.972, 1.141, 23.791], [5.715, 2.124, 18.857], [1.22, 0.809, 21.982], [4.72, 3.537, 21.777], [6.472, 10.198, 22.268], [8.056, 6.062, 18.601], [6.474, 6.387, 23.788], [2.906, 4.812, 20.113], [8.228, 3.532, 21.779], [8.225, 6.06, 21.976], [9.308, 7.366, 17.745], [6.536, 2.194, 16.954], [4.721, 2.287, 23.361], [4.726, 7.533, 23.366], [9.973, 6.385, 23.792], [9.974, 4.947, 22.265], [9.285, 8.729, 12.973], [1.224, 7.532, 23.371], [6.496, 10.368, 20.168], [6.475, 8.829, 23.74], [2.867, 10.116, 20.195], [4.724, 8.786, 21.784], [6.47, 1.14, 23.789], [1.178, 5.684, 19.184], [5.931, 5.178, 13.081], [2.572, 7.308, 19.183], [3.677, 4.408, 15.802], [4.897, 4.528, 17.747], [1.938, 3.041, 15.754], [2.978, 7.82, 14.285], [-0.065, 3.749, 16.373], [0.915, 2.253, 19.872], [0.303, 6.057, 17.321], [7.552, 0.647, 17.666], [2.492, 0.832, 16.588], [0.769, 8.206, 14.231], [5.57, 7.307, 17.694], [4.792, 7.224, 12.61], [7.765, 1.515, 15.356], [1.116, 3.816, 18.333], [5.863, 5.16, 15.248], [8.439, 1.422, 13.041], [4.813, 0.951, 13.817], [7.552, 7.144, 13.252]]}, "run_times": ["melt and quench of 2 cells with the learned potential PET-MAD, 64 runs (164 atoms): 2,066 to 4,894 s each on 4 vCPUs (AMD EPYC, Intel Xeon).", "r²SCAN relaxation in VASP, 127 runs (164 atoms): 2,316 to 6,812 s each on 16 vCPUs (AMD EPYC, Intel Xeon).", "HSE06 single point in VASP, 4 runs (164 atoms): 1,960 to 2,099 s each on 16 vCPUs (AMD EPYC)."]}